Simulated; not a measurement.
{"step": "ScI3* → ScI2* + I*", "covered_by": "Sc*, 12 in the cell, or 10.3 a nm²", "face": "Al₃Sc(111)", "about": "Part of a network of reactions for the thermal atomic layer deposition of Al3Sc on itself. The slab was cut from the crystal at rev-vdW-DF2's lattice (a = 4.094 Å), and is 7.3 Å thick, with its lowest 50% of atoms held and Al and Sc outermost. In rev-vdW-DF2 it had the lowest surface energy of 9 endings of 5 low-index faces that aren't polar, each in its smallest cell, at chemical potentials midway between those of the film's equilibria with its two neighbouring solids. In rev-vdW-DF2's tests of this slab with Cl, CO and an adatom, a finer k-mesh than the energies' moved an energy of adsorption by up to 0.03 eV (2.3%), a wider cell (where the site was the same) by 0.04 eV (2.8%), and more held layers by 0.11 eV (7.6%), where the percentages are of those energies' mean size.", "method": "Plane-wave PAW DFT in our DFT code. rev-vdW-DF2 made the structures and vibrations, from starts that learned potentials proposed, and r²SCAN+rVV10, optB88-vdW and RPBE are single points on those structures. optB88-vdW is close kin to rev-vdW-DF2, so their agreement shows little. RPBE has no dispersion, so it binds large fragments too weakly, to the slab and to each other. A star marks what is adsorbed. Energies are electronic, with no zero-point energy unless they say so. PET-MAD ran with D3 dispersion. The slab is Al48Sc16, with its lowest 32 atoms held, in a cell of 1.16 nm² by 27.5 Å, with a dipole correction. Its k-mesh is 2×2 shifted for structures and 3×3 shifted for energies, which are extrapolated from a Gaussian smearing of 0.2 eV. Each energy had a search for lower electronic states. rev-vdW-DF2's also tested for a magnet, and the other methods have spin only where it found one. But r²SCAN+rVV10, which favours magnets, was tried with spin on this layer in any case. In a bond or a structure the slab's atoms are marked (s) and the layer's (l), and z is from the slab's highest atom under the layer alone. Atoms count as bonded within 1.22 times the sum of their covalent radii plus 0.1 Å, and hollows of different stacking aren't told apart. Wavenumbers are with the slab held still, so by the reduced mass the stretch of a bond to one of its atoms is too low, by up to about half where that atom is much the lighter. The layer is held still too, so the stretch of a heavy atom's bond to one of its light atoms can be several times too low. The layer serves as the surface. Its atoms stay near their places in the lowest arrangement found in which all touch the slab, and none of the slab's moves by over about 1.8 Å. Each energy is taken against that layer alone. Whatever the equation names is added to the whole layer. Whether such a layer would form, or last at a process's temperature, isn't tested here. Each reactant and product is at its lowest found, in a cell of its own with the whole layer.", "the_layer_alone_in_rev-vdW-DF2": {"copies_by_their_bonds": {"Sc to 3 Al": 8, "Sc to 1 Sc": 4}, "contacts_of_bonding_length_between_copies": {"Sc–Sc": 36}}, "search": "The learned potential PET-MAD began 18 scans and 40 guesses with the bonds half made, and refined the lowest. DFT tried 3 of its lowest paths, and a lower one may exist. Moves between sites are taken to be faster than the step.", "known_errors": ["Against 15 barriers of small molecules on Ru, Rh, Ir and NiAl, derived from measurements (three are those of functionals that match molecular beams, one of them RPBE), the mean absolute error was 0.41 eV (46% of the mean size) in rev-vdW-DF2, 0.50 (55%) in r²SCAN+rVV10, 0.35 (39%) in optB88-vdW and 0.16 (18%) in RPBE. On average rev-vdW-DF2 put the 7 from the gas 0.56 eV (77%) too low, the 5 splittings on the surface 0.29 eV (31%) too low and the 3 recombinations 0.28 eV (22%) too high. In rev-vdW-DF2, 29 differences between them of over 0.2 eV (0.87 on average) were 58% off, and 86% had the right sign. So rev-vdW-DF2 missed our pass mark (0.2 eV and 25%, with differences under 50% off and 85% right in sign). RPBE met it. Trends between faces are barely tested. No measured case had a halogen, a precursor or a large ligand, or was on Mo or a silicide.", "In all 26 whole reactions that were checked against tabulated enthalpies (of metal halides, carbonyls and RuO₄), all four methods put the way from the gaseous precursor to the film too far uphill, by a mean 1.6 to 1.9 eV a molecule (47% to 57% of the mean size). Their spread doesn't show this error, and how it's shared among the steps is unknown.", "That check is of clean faces. Among spectators only two values were checked, water's binding among O on Ru and CO's barrier to burning among O on Rh (with 0.44 of a layer, against the measured 0.5), and the mean absolute error was 0.18 eV (20% of the mean size) in rev-vdW-DF2, 0.33 (37%) in r²SCAN+rVV10, 0.18 (21%) in optB88-vdW and 0.27 (30%) in RPBE. These are too few for a pass.", "A lower arrangement may exist. A fragment that is no step's reactant has seldom had such a start.", "Of 161 random states and tops on covered faces, a search twice as long from another seed found one lower by over 0.1 eV for 29 (18%), by 1.12 eV at most, and only a higher one for 25. It found one for 1 of the 2 that had none.", "In 14 random cases with no spin in the narrower cells, VASP's r²SCAN+rVV10 gave the saddles' heights over their two ends within 0.008 eV of this program's on average (1.0% of their mean size), and 0.04 eV at worst."], "outcome": "The top is a saddle that was converged on DFT's forces, with a negative curvature along its mode. DFT relaxations from its two sides gave the structures before and after it. Those could stop at 0.05 eV/Å, so either may be a shelf and no true minimum.", "top_above_the_reactants_eV": {"covered": {"rev-vdW-DF2": 0.15, "r²SCAN+rVV10": -0.09, "optB88-vdW": 0.15, "RPBE": 0.48, "range": "0.57 eV, 262% of their mean size (0.24 eV without RPBE)"}, "clean": {"rev-vdW-DF2": 0.69, "r²SCAN+rVV10": 0.75, "optB88-vdW": 0.71, "RPBE": 0.66}}, "top_above_the_free_molecule_eV": {"covered": {"rev-vdW-DF2": -4.2, "r²SCAN+rVV10": -4.45, "optB88-vdW": -4.32, "RPBE": -2.92, "range": "1.53 eV, 39% of their mean size (0.25 eV without RPBE)", "signs": "agree"}, "clean": {"rev-vdW-DF2": -2.9, "r²SCAN+rVV10": -2.96, "optB88-vdW": -2.94, "RPBE": -1.55}}, "rise_of_the_top_from_the_clean_face_eV": {"rev-vdW-DF2": -1.3, "r²SCAN+rVV10": -1.49, "optB88-vdW": -1.38, "RPBE": -1.37, "range": "0.19 eV, 14% of their mean size (0.19 eV without RPBE)", "signs": "agree"}, "rates": {"about": "By transition-state theory, at kT/h over the highest in free energy of the top and the two sides, with no tunnelling, diffusion or count of equivalent paths. Where two fragments meet, a constant is per site, and is to be multiplied by both coverages. The adsorbate's atoms vibrate harmonically on a rigid slab, with imaginary modes and those under 50 cm⁻¹ raised to that, which understates the entropy of what is loosely bound. They leave out the layer's own vibrations and the entropy of its arrangements. The products apart have no energy here, so no rise to them is counted.", "°C": [200, 300, 400], "forward": {"rev-vdW-DF2_zero_point_change_to_the_top_eV": -0.01, "rev-vdW-DF2_prefactor_over_the_top_at_300_°C_per_s": "5.1e+12", "log10_rate_constant_per_s": {"rev-vdW-DF2": [11.2, 11.5, 11.7], "r²SCAN+rVV10": [13.0, 13.1, 13.1], "optB88-vdW": [11.2, 11.5, 11.7], "RPBE": [7.7, 8.6, 9.2], "range": [5.3, 4.5, 3.9], "range_without_RPBE": [1.8, 1.6, 1.4]}}, "from_the_gas": {"about": "Of an ideal gas that is trapped at every collision, and then either leaves or takes this step, on 15 sites a nm².", "collisions_per_site_and_s_at_10_Pa": [3900.0, 3600.0, 3300.0], "log10_chance_per_collision": {"rev-vdW-DF2": [0.0, 0.0, 0.0], "r²SCAN+rVV10": [0.0, 0.0, 0.0], "optB88-vdW": [0.0, 0.0, 0.0], "RPBE": [0.0, 0.0, 0.0], "range": [0.0, 0.0, 0.0], "range_without_RPBE": [0.0, 0.0, 0.0]}}}, "in_rev-vdW-DF2": {"apart": {"ScI3*": "Sc to 4 Sc; I to 1 Sc (×3)"}, "along_the_path": {"before": {"eV_against_the_top_on_the_structures_mesh": 0.0, "parting_Sc1–I2_Å": 3.15, "bonded": "Sc to 4 Sc; I to 3 Sc (×2); I to 1 Sc"}, "top": {"eV_against_the_top_on_the_structures_mesh": 0.0, "parting_Sc1–I2_Å": 3.45, "bonded": "Sc to 4 Sc; I to 3 Sc; I to 1 Sc; I to 2 Sc"}, "after": {"eV_against_the_top_on_the_structures_mesh": -0.08, "parting_Sc1–I2_Å": 4.52, "bonded": "Sc to 4 Sc; I to 4 Sc; I to 1 Sc; I to 2 Sc"}}, "at_the_top": {"bonds_to_the_slab_Å": {"Sc1–Sc(l)": [2.78, 3.29, 3.58, 3.69], "I2–Sc(l)": [3.01, 3.04, 3.06], "I3–Sc(l)": [2.9], "I4–Sc(l)": [3.02, 3.06]}, "own_bonds_Å": {"Sc1–I2": 3.45, "Sc1–I3": 2.88, "Sc1–I4": 3.04}, "bader_charge_e": -1.86, "bader_charges_e": {"Sc1": 0.49, "I2": -0.82, "I3": -0.71, "I4": -0.81}, "work_function_eV": {"the_layer_alone": 3.72, "with_it": 3.75}, "moment_of_the_cell_μB": 0.83, "wavenumbers_cm-1": "11 21 25 43 54 56 67 80 91 92 159 201", "structure_Å": "Sc1 0.00 0.00 4.74; I2 -2.23 2.63 4.81; I3 -1.95 -1.59 6.13; I4 1.99 2.28 5.08; Sc(l) 0.07 -0.67 2.04; Sc(l) -2.70 0.91 2.39; Sc(l) -2.48 -2.17 3.34; Sc(l) 0.04 2.66 2.81; Sc(l) -2.83 4.41 2.39; Sc(l) 2.85 0.96 2.46"}}, "notes": ["Where a top lies below the reactants or the products, the barrier is only the rise to the higher of those."], "doubts": ["Some of these results are doubtful; see the notes after them."], "notes_on_the_results": {"doubts": ["In rev-vdW-DF2 2 of 5 starts of ScI3* didn't stay as they were. The lowest of those became ScI2* + I*, 0.01 eV below the given state, which may be short-lived.", "On PET-MAD 54 of 112 starts of ScI3* broke up, so it may split as it lands. Its state is only the lowest that stayed whole.", "On a rigid slab the saddle has no imaginary mode, so its lowest one is left out of the rates.", "The top has a moment in RPBE that differs from rev-vdW-DF2's by over 2 μB, so that energy may include the slab's own magnetism.", "The layer alone has a moment in r²SCAN+rVV10 that differs from rev-vdW-DF2's by over 2 μB, so that energy may include the slab's own magnetism."]}, "run_times": ["a search for a fragment's layers with the learned potential PET-MAD (84 atoms): 1,214 s on 16 vCPUs (AMD EPYC).", "anneals by molecular dynamics, and relaxations with a learned potential, and not DFT (76 atoms): 94 s on one shared H100.", "relaxations with a learned potential, and not DFT (76 atoms): 1 s on one shared H100.", "rev-vdW-DF2 relaxation of a slab in our DFT code, 5 runs (76 atoms): 36 to 203 s each on 16 vCPUs (AMD EPYC).", "rev-vdW-DF2 single point on a slab in our DFT code, with a search for lower electronic states, 4 runs (76 to 80 atoms): 24 to 715 s each on 16 vCPUs (AMD EPYC, Intel Xeon).", "a search for a fragment's poses with the learned potential PET-MAD (80 atoms): 601 s on 16 vCPUs (Intel Xeon).", "a search for a step's saddles with the learned potential PET-MAD (80 atoms): 349 s on 16 vCPUs (Intel Xeon).", "rev-vdW-DF2 search for a saddle and its ends in our DFT code, with the learned potential PET-MAD choosing the steps (80 atoms): 2,126 s on 16 vCPUs (AMD EPYC).", "r²SCAN+rVV10 single point on a slab in our DFT code, with a search for lower electronic states, 3 runs (76 to 80 atoms): 164 to 3,501 s each on 16 vCPUs (AMD EPYC, Intel Xeon).", "optB88-vdW single point on a slab in our DFT code, with a search for lower electronic states, 2 runs (76 to 80 atoms): 48 to 471 s each on 16 vCPUs (AMD EPYC).", "RPBE single point on a slab in our DFT code, with a search for lower electronic states, 2 runs (76 to 80 atoms): 55 to 2,197 s each on 16 vCPUs (Intel Xeon).", "rev-vdW-DF2 force constants of an adsorbate by finite differences in our DFT code (80 atoms): 616 s on 16 vCPUs (AMD EPYC)."]}